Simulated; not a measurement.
{"series": "Splitting the dimer of Zn(OtBu)Z, in the gas", "what_changes": "the ligand Z", "about": "These values are gathered from the members' own records, and the series may have further members that aren't given here. A pair of members is compared in the methods that have both. The methods disagree on it if two put it in opposite orders, each by more than any stated margin, and it's otherwise too close to tell if one is within that margin. Signs are counted likewise. A percentage is null where the mean size is within the margin. Agreement between methods doesn't show that they're right.", "quantities": [{"quantity": "the reaction's enthalpy at 298 K, in kJ/mol", "methods_and_checks": ["Single points, in Gaussian bases, on PBE0-D3(BJ) structures, with shared vibrational and spin–orbit terms. CCSD(T) is in a triple-zeta basis, with MP2's correction to quadruple zeta. A member may never have been made. The check that follows covers only the members that are marked as within it. On 20 measured enthalpies of splitting dimers (halides of Li, Na, K, Al, Ga, In, Sn and Fe, and Al2Me6), ωB97M-V is off by a mean of 5 kJ/mol (3.1%), and passes the marks that were set beforehand."], "members": [{"member": "ZnH(OtBu) (Z = H)", "note": "The dimer is bridged by 2 OtBu.", "ωB97M-V": 170.4, "PBE0-D3(BJ)": 164.2, "r²SCAN-D4": 168.1, "ωB97M(2)": 171.5, "CCSD(T)": 187.0}, {"member": "ZnMe(OtBu) (Z = Me)", "note": "The dimer is bridged by 2 OtBu.", "ωB97M-V": 161.9, "PBE0-D3(BJ)": 154.4, "r²SCAN-D4": 156.8, "ωB97M(2)": 160.9, "CCSD(T)": 176.0}, {"member": "ZnCl(OtBu) (Z = Cl)", "note": "The dimer is bridged by 2 OtBu.", "ωB97M-V": 199.6, "PBE0-D3(BJ)": 193.1, "r²SCAN-D4": 193.7, "ωB97M(2)": 199.8, "CCSD(T)": 215.1}, {"member": "Zn(OtBu)2 (Z = OtBu, tert-butoxo)", "note": "The dimer is bridged by 2 OtBu.", "ωB97M-V": 180.0, "PBE0-D3(BJ)": 171.2, "r²SCAN-D4": 169.6, "ωB97M(2)": 177.3}], "agreement": {"margin": 4.0, "all methods": {"on_each_member's_sign": {"agree": 4, "disagree": 0}, "on_each_pair's_order": {"agree": 5, "disagree": 0, "too_close_to_tell": 1}}, "PBE0-D3(BJ) against ωB97M-V": {"on_each_member's_sign": {"agree": 4, "disagree": 0}, "on_each_pair's_order": {"agree": 6, "disagree": 0}, "mean_difference": -7.25, "mean_absolute_difference_as_percent_of_the_mean_size": 4.1, "mean_absolute_difference_in_changes_between_members_as_percent_of_their_mean_size": 7.2}, "r²SCAN-D4 against ωB97M-V": {"on_each_member's_sign": {"agree": 4, "disagree": 0}, "on_each_pair's_order": {"agree": 5, "disagree": 0, "too_close_to_tell": 1}, "mean_difference": -5.93, "mean_absolute_difference_as_percent_of_the_mean_size": 3.3, "mean_absolute_difference_in_changes_between_members_as_percent_of_their_mean_size": 20.5}, "ωB97M(2) against ωB97M-V": {"on_each_member's_sign": {"agree": 4, "disagree": 0}, "on_each_pair's_order": {"agree": 6, "disagree": 0}, "mean_difference": -0.6, "mean_absolute_difference_as_percent_of_the_mean_size": 0.7, "mean_absolute_difference_in_changes_between_members_as_percent_of_their_mean_size": 10.3}, "CCSD(T) against ωB97M-V": {"on_each_member's_sign": {"agree": 3, "disagree": 0}, "on_each_pair's_order": {"agree": 3, "disagree": 0}, "mean_difference": 15.4, "mean_absolute_difference_as_percent_of_the_mean_size": 8.7, "mean_absolute_difference_in_changes_between_members_as_percent_of_their_mean_size": 6.6}}}]}